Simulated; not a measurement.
{"material": "amorphous Si₅₃Ba₃₆Al₁₁ oxide", "family": "silicate glasses and oxynitrides", "design": {"base": "Si", "second": "Al", "second_percent": 11, "third": "Ba", "third_percent": 36, "fourth": null, "fourth_percent": 0, "nitrogen": 0}, "nominal_atomic_percent": {"Al": 4.26, "Ba": 13.93, "O": 61.32, "Si": 20.5}, "method": "One cell of this glass, which learned potentials quenched from the melt and DFT then relaxed. One cell's values scatter about the glass's. Springs kept the hot anions from pairing. So fast a quench leaves more disorder than a real glass has, and the composition may really crystallise or unmix. VASP then calculated the cells in r²SCAN+rVV10 at one k-point, without spin. A cell counts as relaxed if no force is over 0.15 eV/Å. A learned potential proposes how the ions follow a strain or a field, and directions in which it slides are pinned. That can leave one cell's modulus a fifth too high. The moduli are Voigt's averages, an upper bound. Neighbours are counted within 1.32 times the cation's usual distance to its three nearest anions, and their means are over the cations. The mean bond length averages each kind of bond's median. The formation energy is from the elements' crystals and molecules, whose runs had their own cutoff and k-meshes, with no correction. The electrons' responses are plain r²SCAN's. The spectrum is of independent electrons on a finer mesh, with the empty bands raised by HSE06's shift. Tauc's line is fitted where α is 30,000 to 200,000 per cm, and no gap is given where it ends well below the cells' lowest transitions. The index is at 633 nm, from ε∞ in a finite field, with that spectrum's dispersion.", "check_against_measurements": {"summary": "Against measurements on dense films and bulk glasses of oxides and oxynitrides, this method's mean error, and its root-mean-square error in a change, were: density 1% low and 5% (45 cases); Young's modulus 18% low and 21% (29 cases); index 1% high and 3% (34 cases); dielectric constant κ 3% low and 37% (76 cases); Tauc gap 13% low and 23% (31 cases, and 1 with no value). Over amorphous materials of all sorts, they were 1% high and 2% for 50 bond lengths, and 1% high and 13% for 53 coordination numbers. No formation energy or thermal conductivity was compared.", "properties": {"density": {"bar": "met", "least_change_taken_as_resolved": "12%"}, "Young's modulus": {"bar": "missed, with an error in a change of 21% (23% among films), against a bar of 11% and 64% for predicting no change", "least_change_taken_as_resolved": "26%"}, "refractive index": {"bar": "missed, with an error in a change of 4.1% among films, against a bar of 3.5% and 19% for predicting no change", "least_change_taken_as_resolved": "7%"}, "dielectric constant κ": {"bar": "missed, with an error in a change of 37% (45% among films), against a bar of 15% and 90% for predicting no change", "least_change_taken_as_resolved": "57%"}, "Tauc gap": {"bar": "missed, with an error in a change of 23%, against a bar of 9% and 39% for predicting no change", "least_change_taken_as_resolved": "26%"}, "mean bond length": {"bar": "missed, with an error in a change of 2.7% among films, against a bar of 2% and 22% for predicting no change", "least_change_taken_as_resolved": "4%"}, "mean coordination number": {"bar": "missed, with an error in a change of 13% (15% among films), against a bar of 10% and 69% for predicting no change", "least_change_taken_as_resolved": "17%"}}}, "atoms_in_the_cell": {"Al": 4, "Ba": 14, "O": 62, "Si": 21}, "density_g_per_cm3": 3.873, "youngs_modulus_gpa": 65.888, "mean_coordination": 5.333, "mean_bond_length_angstrom": 2.254, "formation_energy_ev_per_atom": -3.191, "bulk_modulus_gpa": 46.969, "shear_modulus_gpa": 26.018, "failures": [], "structure_from_the_learned_potential": {"cubic_cell_side_angstrom": 11.623, "positions_angstrom": {"Al": [[11.313, 4.98, 9.039], [2.532, 5.949, 8.491], [10.195, 2.098, 8.065], [8.714, 1.516, 4.444]], "Ba": [[0.871, 2.993, 4.798], [8.638, 2.536, 11.064], [0.893, 6.736, 3.14], [1.719, 9.071, 0.105], [2.788, 10.205, 4.666], [8.241, 5.227, 7.288], [4.956, 2.634, 4.823], [3.684, 2.502, 8.601], [11.459, 0.222, 1.983], [7.394, 7.762, 11.356], [8.628, 8.782, 5.264], [1.333, 3.894, 0.246], [8.606, 10.656, 8.958], [5.003, 10.746, 11.248]], "O": [[5.87, 1.848, 10.751], [3.06, 8.276, 2.857], [1.41, 4.821, 9.228], [2.365, 7.545, 9.203], [9.549, 11.611, 4.82], [2.577, 11.194, 1.925], [4.201, 8.616, 7.635], [6.672, 10.948, 1.906], [6.483, 5.424, 1.049], [8.622, 4.126, 1.991], [4.131, 5.146, 8.719], [8.436, 1.763, 8.31], [4.774, 5.413, 5.386], [5.964, 2.481, 7.252], [10.413, 3.801, 8.141], [10.533, 5.126, 10.692], [7.134, 1.212, 3.745], [9.001, 8.222, 7.998], [10.124, 7.658, 10.385], [2.345, 5.111, 4.334], [6.223, 9.328, 9.38], [3.111, 10.006, 9.672], [5.173, 6.369, 10.688], [9.906, 2.417, 3.561], [5.43, 7.155, 3.412], [5.132, 8.504, 1.091], [0.624, 6.621, 0.357], [11.343, 9.149, 1.72], [4.091, 1.534, 0.966], [1.836, 9.447, 7.322], [2.503, 6.163, 6.76], [3.082, 3.586, 6.308], [2.655, 2.02, 3.15], [7.747, 10.339, 11.283], [1.598, 1.895, 10.187], [4.426, 3.986, 0.084], [6.43, 9.326, 6.777], [11.32, 9.169, 8.828], [0.389, 11.274, 11.15], [7.224, 6.521, 5.288], [10.942, 6.47, 8.17], [3.93, 6.196, 1.441], [6.319, 2.919, 1.559], [0.874, 11.559, 8.519], [6.11, 6.962, 8.246], [9.015, 0.411, 1.263], [8.682, 9.33, 1.9], [7.174, 0.136, 6.774], [4.56, 11.39, 6.187], [10.695, 2.755, 1.032], [10.645, 1.315, 9.58], [10.096, 7.799, 3.594], [11.028, 10.396, 6.61], [6.44, 4.665, 3.566], [0.628, 0.177, 4.706], [10.86, 1.437, 6.591], [6.415, 10.463, 4.535], [8.184, 2.463, 5.839], [11.277, 4.516, 2.864], [9.73, 7.01, 1.105], [4.694, 0.374, 3.252], [6.812, 4.753, 9.352]], "Si": [[10.958, 0.119, 5.637], [10.35, 7.835, 8.762], [6.266, 11.56, 3.324], [10.159, 3.497, 2.358], [7.029, 4.292, 2.109], [2.891, 8.924, 8.533], [8.145, 10.729, 1.161], [4.952, 5.504, 0.413], [5.219, 2.543, 0.381], [7.362, 1.776, 7.074], [0.535, 0.71, 9.976], [5.75, 8.557, 8.077], [5.969, 6.04, 4.455], [6.008, 10.787, 6.125], [3.141, 5.121, 5.719], [4.388, 7.654, 2.222], [10.014, 8.358, 2.103], [3.379, 0.885, 2.305], [10.735, 6.559, 11.482], [5.56, 5.71, 9.196], [0.48, 10.173, 7.831]]}}, "structure_relaxed_by_dft": {"cubic_cell_side_angstrom": 11.57, "positions_angstrom": {"Al": [[11.289, 4.941, 9.022], [2.537, 5.892, 8.442], [10.138, 2.091, 8.024], [8.655, 1.527, 4.42]], "Ba": [[0.863, 2.992, 4.766], [8.598, 2.576, 10.989], [0.902, 6.72, 3.15], [1.713, 9.017, 0.115], [2.773, 10.13, 4.634], [8.257, 5.239, 7.24], [4.918, 2.665, 4.776], [3.628, 2.444, 8.574], [11.408, 0.227, 1.964], [7.379, 7.72, 11.28], [8.597, 8.79, 5.261], [1.38, 3.874, 0.323], [8.576, 10.627, 8.93], [4.984, 10.693, 11.171]], "O": [[5.883, 1.83, 10.682], [3.037, 8.255, 2.82], [1.436, 4.759, 9.201], [2.353, 7.482, 9.165], [9.489, 11.563, 4.785], [2.553, 11.119, 1.87], [4.188, 8.524, 7.585], [6.603, 10.902, 1.891], [6.453, 5.413, 1.032], [8.591, 4.127, 1.965], [4.142, 5.094, 8.635], [8.379, 1.778, 8.279], [4.776, 5.402, 5.403], [5.895, 2.488, 7.222], [10.382, 3.783, 8.112], [10.482, 5.092, 10.655], [7.074, 1.221, 3.73], [8.958, 8.163, 7.983], [10.108, 7.629, 10.365], [2.403, 5.071, 4.264], [6.201, 9.266, 9.338], [3.096, 9.96, 9.601], [5.133, 6.345, 10.607], [9.854, 2.428, 3.554], [5.393, 7.134, 3.406], [5.126, 8.443, 1.062], [0.637, 6.565, 0.393], [11.287, 9.097, 1.748], [4.076, 1.517, 0.929], [1.824, 9.378, 7.266], [2.464, 6.142, 6.712], [3.047, 3.567, 6.281], [2.562, 2.032, 3.042], [7.719, 10.291, 11.236], [1.573, 1.871, 10.204], [4.414, 3.961, 0.053], [6.405, 9.29, 6.747], [11.278, 9.139, 8.797], [0.347, 11.165, 11.082], [7.215, 6.536, 5.272], [10.935, 6.438, 8.152], [3.9, 6.151, 1.435], [6.282, 2.913, 1.559], [0.898, 11.525, 8.465], [6.125, 6.903, 8.188], [8.954, 0.428, 1.303], [8.624, 9.285, 1.924], [7.131, 0.153, 6.739], [4.503, 11.344, 6.198], [10.669, 2.748, 1.023], [10.575, 1.281, 9.524], [10.043, 7.742, 3.622], [10.967, 10.347, 6.577], [6.423, 4.663, 3.56], [0.635, 0.167, 4.675], [10.805, 1.437, 6.552], [6.34, 10.42, 4.514], [8.129, 2.483, 5.812], [11.232, 4.519, 2.855], [9.678, 6.963, 1.128], [4.625, 0.397, 3.241], [6.837, 4.728, 9.35]], "Si": [[10.902, 0.12, 5.598], [10.323, 7.798, 8.739], [6.197, 11.52, 3.305], [10.118, 3.494, 2.342], [7.0, 4.288, 2.098], [2.879, 8.854, 8.48], [8.095, 10.685, 1.174], [4.925, 5.487, 0.39], [5.21, 2.524, 0.359], [7.303, 1.795, 7.046], [0.518, 0.689, 9.939], [5.74, 8.492, 8.03], [5.955, 6.036, 4.454], [5.956, 10.749, 6.108], [3.138, 5.102, 5.686], [4.368, 7.615, 2.202], [9.953, 8.308, 2.13], [3.329, 0.878, 2.254], [10.693, 6.514, 11.462], [5.564, 5.656, 9.138], [0.488, 10.134, 7.791]]}}, "run_times": ["melt and quench on the learned potential PET-MAD-S 1.6 (with VASP's single points, to correct its pressure), 6 runs (98 to 103 atoms): 4,966 to 8,586 s each on 4 vCPUs (AMD EPYC, Intel Xeon).", "r²SCAN+rVV10 relaxation in VASP, 6 runs (98 to 103 atoms): 242 to 1,346 s each on 16 vCPUs (AMD EPYC, Intel Xeon).", "r²SCAN response to a field in VASP, 4 runs (98 to 101 atoms): 703 to 1,989 s each on 16 vCPUs (AMD EPYC, Intel Xeon).", "r²SCAN+rVV10 force constants in VASP, 4 runs (98 to 101 atoms): 478 to 738 s each on 16 vCPUs (AMD EPYC, Intel Xeon).", "r²SCAN+rVV10 elastic constants in VASP, 6 runs (98 to 103 atoms): 1,069 to 1,656 s each on 16 vCPUs (AMD EPYC, Intel Xeon).", "HSE06 levels in VASP, 4 runs (98 to 101 atoms): 157 to 267 s each on 16 vCPUs (AMD EPYC, Intel Xeon).", "r²SCAN optical spectrum in VASP, 4 runs (98 to 101 atoms): 725 to 1,284 s each on 16 vCPUs (AMD EPYC)."]}